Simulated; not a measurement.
{"formula": "BeSnAs2", "space_group": "I-42d", "property": "electric field gradients and quadrupole couplings", "method": {"name": "r²SCAN", "program": "dft", "known_error": "In our tests on 74 crystals, 83 quadrupole couplings of various elements lay typically 10% from the measured ones, and within 25% four times in five, though small ones can be far off."}, "notes": ["The gradients are for atoms at rest. Vzz is the tensor's principal value of largest size. A coupling is the size of eQVzz/h, for the isotope's tabulated quadrupole moment Q (Stone, IAEA, INDC(NDS)-0833, 2021).", "Spin–orbit coupling is left out, which can move the gradients at and beside Sn. In our tests it moved some heavy elements' by next to nothing, and Bi's in Bi₂Se₃ by over half.", "The remaining notes are on the crystal's structure and ground state.", "With spin–orbit coupling a gap in r²SCAN is usually too narrow, so it needn't be nearer the real one than the gap without."], "structure": {"cell": {"a": 5.613, "c": 11.295}, "sites": [["Be", "4a", 0, 0, 0], ["Sn", "4b", 0, 0, 0.5], ["As", "8d", 0.1974, 0.25, 0.125]], "relaxed_in": "r²SCAN", "starting_structure": "a calculated one from the Materials Project"}, "values": {"sites": {"Be": {"Vzz_1e21_V_per_m2": -0.059, "asymmetry": 0.0, "isotope": "9Be", "quadrupole_coupling_size_MHz": 0.076, "highest_NQR_line_MHz": 0.038}, "Sn": {"Vzz_1e21_V_per_m2": 1.33, "asymmetry": 0.0}, "As": {"Vzz_1e21_V_per_m2": -19.9, "asymmetry": 0.45, "Vzz_axis": "at 29° to its shortest bond (to Be)", "isotope": "75As", "quadrupole_coupling_size_MHz": 150, "highest_NQR_line_MHz": 77.3}}}, "ground_state": {"method": "r²SCAN", "program": "dft", "energy_above_hull_meV_per_atom": 0, "magnetic_order": "none"}, "notes_on_the_results": {"notes": ["By Löwdin's projections, As's p orbital along the axis of Vzz holds 1.33 electrons, and the two across it 1.12 each on average. These counts move charge from anions to cations, so they compare only between sites with like neighbours, and to about 0.03 electron. In our tests such counts followed large changes of a gradient, but not always those of about 10%.", "The remaining notes are on the crystal's structure and ground state.", "At its size, the gap in r²SCAN is typically 20 to 40% too narrow, by our tests, and can be under half the real one."]}, "run_times": {"this_property": ["r²SCAN single point with electric field gradients (8 atoms, 200 k-points): 10 s on 4 vCPUs (AMD EPYC).", "r²SCAN single point (8 atoms, 200 k-points): 10 s on 4 vCPUs (AMD EPYC).", "Together these used 80 vCPU-seconds."]}}